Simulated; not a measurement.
{"formula": "C5H3N3O2", "space_group": "P2_1/c", "property": "Bader charges", "method": {"name": "r²SCAN+rVV10, with Bader's analysis of the density", "program": "our DFT code", "known_error": "In our tests on over 100 crystals, our DFT code's and VASP's mean charges of an element differed by 0.01 e in the median, and by about 0.3 e at most, in perchlorates, where our DFT code's match a calculation with all the electrons."}, "notes": ["Sites are numbered by element in the order of the structure's list, and are given only where an element's atoms differ by 0.05 e or more.", "A Bader charge is not an oxidation state: in a salt it's usually smaller, and in an alloy it also counts how the atoms share the space.", "Our own script averages the atoms' charges, and gives any maximum of the density on a bond between two like atoms of a non-metal or metalloid to those atoms.", "The remaining notes are on the crystal's structure and ground state.", "In a crystal of molecules, the gap in r²SCAN+rVV10 was typically 35 to 45% narrower than by G₀W₀ in our tests."], "structure": {"cell": {"a": 8.902, "b": 6.569, "c": 11.853, "beta": 131.56}, "sites": [["C", "4e", 0.1406, 0.0404, 0.2449], ["C", "4e", 0.2104, 0.5328, 0.6749], ["C", "4e", 0.2101, 0.7358, 0.6485], ["C", "4e", 0.2791, 0.1136, 0.126], ["C", "4e", 0.3557, 0.6744, 0.5395], ["H", "4e", 0.1554, 0.6497, 0.1793], ["H", "4e", 0.2774, 0.5446, 0.0663], ["H", "4e", 0.4082, 0.1239, 0.031], ["O", "4e", 0.2803, 0.2011, 0.6413], ["O", "4e", 0.4275, 0.741, 0.488], ["N", "4e", 0.081, 0.1059, 0.2994], ["N", "4e", 0.2757, 0.6984, 0.0806], ["N", "4e", 0.3473, 0.0288, 0.0608]], "relaxed_in": "r²SCAN+rVV10", "starting_structure": "a measured one from the Crystallography Open Database"}, "values": {"mean_charges_e": {"C": 1.03, "H": 0.43, "O": -1.24, "N": -1.32}, "charges_of_unlike_sites_e": {"C1": 0.98, "C2": 0.13, "C3": 0.54, "C4": 1.49, "C5": 2.02, "H1": 0.2, "H2": 0.54, "H3": 0.54, "N1": -1.29, "N2": -1.35, "N3": -1.32}, "mean_basin_volumes_Å3": {"C": 7.2, "H": 3.3, "O": 17.5, "N": 15.9}}, "ground_state": {"method": "r²SCAN+rVV10", "program": "our DFT code", "energy_above_hull_meV_per_atom": 173, "magnetic_order": "none"}, "run_times": {"this_property": ["Our DFT code, r²SCAN+rVV10 single point with Bader charges (52 atoms, 90 k-points): 25 s on 16 vCPUs (AMD EPYC)."]}}